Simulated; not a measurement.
{"material": "P6₂22 NbSi₂(0001) on Fm-3m ErAs(100)", "family": "joints between two conductors", "design": {"substrate": "ErAs", "film": "NbSi2", "fit": 1}, "method": "One abrupt interface between two stoichiometric slabs in vacuum, at 0 K, with the film strained to the substrate. Indices are on the axes of each space group's standard setting. Each crystal was relaxed beforehand in r²SCAN+rVV10 in VASP. The learned potential PET-MAD ranked its faces and endings, and with D3 chose the arrangement, and but for magnetic metals and some other magnets set the film's thinning and inner displacements and each slab's far face, which DFT holds as they are. r²SCAN+rVV10 in our DFT code (PAW, 480 eV, dipole correction) relaxed up to 6 Å on each side of the interface, and the same atoms of each slab alone, for up to three pairs of endings. The values are those of the pair with the highest work of separation less the cost of its two cuts, which is the potential's less what the bare slabs gain in DFT.", "check_against_measurements": {"summary": "The works were compared with published values for 30 pairs. The 6 pairs of solid elements, whose values rest on estimated surface energies, were 0.27 J/m² off (root mean square), but the 24 of a metal on a carbide, nitride or boride, mostly measured as liquid drops and then raised by 28% (the median by which the solid metals' calculated surface energies exceed their liquids' measured surface tensions), were 1.3 J/m² too high on average, and their differences hardly beat predicting none (1.15 against 1.26 J/m²). The work functions of 41 faces, nearly all of elements, were 0.31 eV off, and 0.11 eV too low on average. Works between other compounds, and the distance, are unchecked. About a fifth of the library was added after this comparison: most of its magnets, ordered alloys and semimetals, every crystal of over 24 atoms, and those with Pr, Nd or a noble gas.", "properties": {"work of separation": {"bar": "missed, with an error in a change of 1.18 J/m², against a bar of 0.45 and 1.44 for predicting no change", "least_change_taken_as_resolved": "1.45 J/m²"}, "contact potential": {"bar": "missed, with an error in a change of 0.41 eV, against a bar of 0.30 and 0.82 for predicting no change", "least_change_taken_as_resolved": "0.45 eV"}}}, "known_limit": "Where our DFT code holds a lanthanide's 4f shell in the core, it uses pslibrary's PAW files with an added f projector. That projector was set by agreement with VASP, so a repeat in VASP isn't wholly independent.", "warnings": ["The 4f electrons of Er are held in the core, as for a trivalent atom, by pslibrary's PAW files with an added f projector that was set by agreement with VASP.", "Nothing tests how far the two crystals would react in time, or whether this interface could be grown. Other faces, endings or oxygen contents can give very different values."], "caution": "Some of these results are doubtful; see the notes after them.", "substrate": {"formula": "ErAs", "space_group": "Fm-3m", "lattice_lengths_A": [5.739, 5.739, 5.739], "face": "(100)", "cells_in_the_ending": 1, "outer_planes_before_relaxing": "ErAs, ErAs at 2.9 Å", "on_the_relaxed_bare_face": "each element's outermost atom lies at a depth of 0.0 Å for As and 0.2 Å for Er", "bare_work_function_eV": 4.08}, "film": {"formula": "NbSi2", "space_group": "P6_222", "lattice_lengths_A": [4.785, 4.785, 6.576], "face": "(0001)", "cells_in_the_ending": 1, "outer_planes_before_relaxing": "NbSi₂, NbSi₂ at 2.2 Å", "on_the_relaxed_bare_face": "each element's outermost atom lies at a depth of 0.0 Å for Si and 0.0 Å for Nb", "note": "The lattice lengths are the unstrained crystal's, and the bare levels the strained film's.", "bare_work_function_eV": 4.0}, "fit": "5 cells of NbSi₂(0001) on 6 of ErAs(100), with [1-100] along [011], in 98.8 Å² and 150 atoms; the film is strained by +1.8% and −2.1% in the plane and +0.2% along its normal", "values": {"work_of_separation_J_per_m2": 2.05, "shortest_distance_across_A": 2.67, "contact_potential_eV": -0.08}, "standard_errors": {}, "definitions": {"work_of_separation_J_per_m2": "The energy to part the interface into two relaxed slabs, with the film still strained.", "shortest_distance_across_A": "The shortest distance between an atom of the substrate and one of the film.", "contact_potential_eV": "The film's work function less the substrate's, on the bare faces that join."}, "search": ["the learned potential PET-MAD, with D3's dispersion, relaxed 32 placings, and has a work of separation of 2.36 J/m² for this one", "ErAs ends, before relaxing and in one cell of its face, in ErAs, ErAs at 2.9 Å", "NbSi₂ ends, before relaxing and in one cell of its face, in NbSi₂, NbSi₂ at 2.2 Å", "NbSi₂ is chiral, and the search may have laid it in either hand", "the potential has no spin, and was given Y in place of Er"], "other_endings": [], "bonding": "shortest distance across 2.67 Å (Nb–As, the film's atom first); contacts within 1.17 times their covalent radii and 0.7 Å of both atoms' shortest: Nb–As 6.1 per nm² at 2.67–2.94 Å, Si–Er 10.1 per nm² at 2.80–3.09 Å, Nb–Er 4.0 per nm² at 3.35–3.45 Å", "structure": {"cell_A": [[-8.116, 0.0, 0.0], [-4.058, -12.173, 0.0], [0.0, 0.0, 38.4]], "symbols": "Er As Er As Er As Er As Er As Er As Er As Er As Er As Er As Er As Er As Er As Er As Er As Er As Er As Er As Er As Er As Er As Er As Er As Er As Er As Er As Er As Er As Er As Er As Nb Si Si Nb Si Si Nb Si Si Nb Si Si Nb Si Si Nb Si Si Nb Si Si Nb Si Si Nb Si Si Nb Si Si Nb Si Si Nb Si Si Nb Si Si Nb Si Si Nb Si Si Nb Si Si Nb Si Si Nb Si Si Nb Si Si Nb Si Si Nb Si Si Nb Si Si Nb Si Si Nb Si Si Nb Si Si Nb Si Si Nb Si Si Nb Si Si Nb Si Si Nb Si Si", "substrate_atoms": 60, "positions_from_the_learned_potential_A": [[-8.12, -8.11, 6.76], [-6.09, -6.08, 6.61], [-6.09, -6.08, 9.56], [-8.12, -8.11, 9.59], [-8.12, -8.12, 12.48], [-6.09, -6.09, 12.48], [-6.08, -6.11, 15.41], [-8.12, -8.12, 15.36], [-8.22, -8.12, 18.23], [-6.08, -6.21, 18.54], [-8.12, -4.05, 6.76], [-6.09, -2.03, 6.61], [-6.09, -2.03, 9.56], [-8.12, -4.06, 9.59], [-8.12, -4.06, 12.48], [-6.09, -2.03, 12.48], [-6.08, -2.04, 15.41], [-8.11, -4.06, 15.37], [-8.13, -4.09, 18.25], [-6.08, -2.12, 18.32], [-4.06, -8.11, 6.76], [-2.03, -6.08, 6.61], [-2.03, -6.08, 9.56], [-4.06, -8.11, 9.59], [-4.06, -8.12, 12.48], [-2.03, -6.09, 12.48], [-2.03, -6.08, 15.35], [-4.06, -8.12, 15.36], [-3.94, -8.12, 18.23], [-2.03, -6.04, 18.15], [-4.06, -4.05, 6.76], [-2.03, -2.03, 6.61], [-2.03, -2.03, 9.56], [-4.06, -4.06, 9.59], [-4.06, -4.06, 12.48], [-2.03, -2.03, 12.48], [-2.03, -2.02, 15.42], [-4.06, -4.06, 15.38], [-4.03, -4.09, 18.25], [-2.03, -1.95, 18.33], [-8.12, -12.17, 6.76], [-6.09, -10.14, 6.61], [-6.09, -10.14, 9.56], [-8.12, -12.17, 9.59], [-8.12, -12.17, 12.48], [-6.09, -10.14, 12.48], [-6.08, -10.13, 15.41], [-8.11, -12.17, 15.38], [-8.13, -12.15, 18.25], [-6.08, -10.03, 18.54], [-4.06, -12.17, 6.76], [-10.15, -10.14, 6.61], [-10.15, -10.14, 9.56], [-4.06, -12.17, 9.59], [-4.06, -12.17, 12.48], [-10.14, -10.14, 12.48], [-10.14, -10.16, 15.35], [-4.06, -12.17, 15.37], [-12.14, -12.15, 18.25], [-10.14, -10.2, 18.15], [-4.04, -2.04, 31.71], [-2.73, -4.55, 31.79], [-1.3, -1.96, 31.79], [-2.02, -3.25, 29.61], [-3.4, -0.76, 29.6], [-8.75, -5.75, 29.6], [-2.02, -5.69, 27.4], [-3.4, -3.31, 27.41], [-8.76, -3.2, 27.42], [-4.05, -2.04, 25.23], [-2.77, -4.49, 25.24], [-1.28, -2.03, 25.25], [-2.02, -3.26, 23.11], [-3.38, -0.76, 23.05], [-8.78, -5.74, 23.03], [-2.02, -5.72, 20.8], [-3.39, -3.25, 20.96], [-8.76, -3.27, 20.97], [-8.1, -4.47, 31.71], [-6.79, -6.98, 31.79], [-5.36, -4.4, 31.79], [-6.08, -5.69, 29.61], [-7.46, -3.19, 29.6], [-4.7, -8.19, 29.6], [-6.08, -8.12, 27.4], [-7.45, -5.75, 27.41], [-4.7, -5.63, 27.42], [-8.11, -4.47, 25.23], [-6.81, -6.9, 25.22], [-5.34, -4.48, 25.23], [-6.08, -5.67, 23.04], [-7.44, -3.19, 23.06], [-4.74, -8.2, 23.03], [-6.08, -8.12, 20.8], [-7.47, -5.65, 20.85], [-4.69, -5.66, 20.85], [-8.1, -9.34, 31.71], [-6.79, -11.85, 31.79], [-5.36, -9.27, 31.79], [-6.08, -10.56, 29.61], [-7.46, -8.06, 29.6], [-0.64, -0.88, 29.6], [-2.02, -0.82, 27.4], [-7.45, -10.62, 27.41], [-4.7, -10.5, 27.42], [-8.1, -9.34, 25.22], [-6.81, -11.77, 25.23], [-5.34, -9.35, 25.23], [-6.08, -10.57, 23.04], [-7.41, -8.05, 23.03], [-0.66, -0.88, 23.06], [-2.02, -0.86, 20.88], [-7.47, -10.58, 20.85], [-4.68, -10.59, 20.86], [-4.04, -6.91, 31.71], [-10.84, -9.42, 31.79], [-9.42, -6.83, 31.79], [-10.14, -8.12, 29.61], [-3.4, -5.63, 29.6], [-8.75, -10.62, 29.6], [-10.14, -10.56, 27.4], [-3.4, -8.18, 27.41], [-8.76, -8.07, 27.42], [-4.06, -6.91, 25.22], [-10.88, -9.35, 25.25], [-9.39, -6.9, 25.25], [-10.14, -8.12, 23.12], [-3.38, -5.63, 23.03], [-8.78, -10.61, 23.03], [-10.13, -10.52, 20.8], [-3.4, -8.11, 20.99], [-8.76, -8.13, 20.99], [-4.04, -11.78, 31.71], [-6.79, -2.12, 31.79], [-9.42, -11.7, 31.79], [-6.08, -0.82, 29.61], [-11.51, -10.5, 29.6], [-4.7, -3.32, 29.6], [-6.08, -3.26, 27.4], [-7.45, -0.88, 27.41], [-4.7, -0.77, 27.42], [-4.05, -11.77, 25.23], [-6.82, -2.04, 25.25], [-9.38, -11.76, 25.25], [-6.08, -0.81, 23.11], [-11.5, -10.5, 23.03], [-4.72, -3.31, 23.06], [-6.08, -3.21, 20.88], [-7.45, -0.8, 20.96], [-4.7, -0.81, 20.96]], "relaxed_positions_A": [[-8.12, -8.11, 6.76], [-6.09, -6.08, 6.61], [-6.09, -6.08, 9.56], [-8.12, -8.11, 9.59], [-8.12, -8.12, 12.48], [-6.09, -6.09, 12.48], [-6.08, -6.09, 15.33], [-8.1, -8.12, 15.34], [-8.23, -8.12, 18.17], [-6.09, -6.2, 18.52], [-8.12, -4.05, 6.76], [-6.09, -2.03, 6.61], [-6.09, -2.03, 9.56], [-8.12, -4.06, 9.59], [-8.12, -4.06, 12.48], [-6.09, -2.03, 12.48], [-6.08, -2.04, 15.37], [-8.1, -4.06, 15.35], [-8.15, -4.1, 18.18], [-6.09, -2.13, 18.27], [-4.06, -8.11, 6.76], [-2.03, -6.08, 6.61], [-2.03, -6.08, 9.56], [-4.06, -8.11, 9.59], [-4.06, -8.12, 12.48], [-2.03, -6.09, 12.48], [-2.03, -6.08, 15.31], [-4.07, -8.12, 15.34], [-3.94, -8.12, 18.17], [-2.02, -6.06, 18.08], [-4.06, -4.05, 6.76], [-2.03, -2.03, 6.61], [-2.03, -2.03, 9.56], [-4.06, -4.06, 9.59], [-4.06, -4.06, 12.48], [-2.03, -2.03, 12.48], [-2.03, -2.02, 15.37], [-4.06, -4.06, 15.35], [-4.01, -4.1, 18.2], [-2.02, -1.93, 18.27], [-8.12, -12.17, 6.76], [-6.09, -10.14, 6.61], [-6.09, -10.14, 9.56], [-8.12, -12.17, 9.59], [-8.12, -12.17, 12.48], [-6.09, -10.14, 12.48], [-6.09, -10.14, 15.33], [-8.1, -12.17, 15.35], [-8.15, -12.13, 18.2], [-6.08, -10.04, 18.52], [-4.06, -12.17, 6.76], [-10.15, -10.14, 6.61], [-10.15, -10.14, 9.56], [-4.06, -12.17, 9.59], [-4.06, -12.17, 12.48], [-10.14, -10.14, 12.48], [-10.14, -10.16, 15.31], [-4.07, -12.17, 15.35], [-12.13, -12.14, 18.18], [-10.14, -10.18, 18.08], [-4.04, -2.03, 31.67], [-2.73, -4.55, 31.75], [-1.3, -1.96, 31.75], [-2.02, -3.25, 29.57], [-3.4, -0.76, 29.56], [-8.76, -5.75, 29.56], [-2.02, -5.69, 27.36], [-3.4, -3.31, 27.37], [-8.76, -3.2, 27.38], [-4.05, -2.04, 25.18], [-2.77, -4.48, 25.19], [-1.28, -2.03, 25.19], [-2.02, -3.24, 23.04], [-3.39, -0.74, 22.98], [-8.79, -5.76, 22.98], [-2.02, -5.73, 20.73], [-3.39, -3.27, 20.85], [-8.76, -3.3, 20.86], [-8.1, -4.47, 31.67], [-6.79, -6.98, 31.75], [-5.36, -4.39, 31.75], [-6.08, -5.69, 29.57], [-7.46, -3.19, 29.56], [-4.7, -8.18, 29.56], [-6.08, -8.12, 27.36], [-7.46, -5.74, 27.37], [-4.7, -5.63, 27.38], [-8.11, -4.47, 25.17], [-6.81, -6.9, 25.17], [-5.34, -4.48, 25.18], [-6.08, -5.66, 22.95], [-7.44, -3.19, 22.99], [-4.73, -8.2, 22.98], [-6.08, -8.12, 20.74], [-7.51, -5.67, 20.76], [-4.65, -5.71, 20.75], [-8.1, -9.34, 31.67], [-6.79, -11.85, 31.75], [-5.36, -9.26, 31.75], [-6.08, -10.56, 29.57], [-7.46, -8.06, 29.56], [-0.64, -0.88, 29.56], [-2.02, -0.82, 27.36], [-7.46, -10.61, 27.37], [-4.7, -10.5, 27.38], [-8.1, -9.34, 25.17], [-6.82, -11.77, 25.18], [-5.35, -9.35, 25.17], [-6.08, -10.58, 22.95], [-7.43, -8.04, 22.98], [-0.66, -0.88, 22.99], [-2.02, -0.86, 20.8], [-7.51, -10.53, 20.75], [-4.65, -10.57, 20.76], [-4.04, -6.9, 31.67], [-10.85, -9.42, 31.75], [-9.42, -6.83, 31.75], [-10.14, -8.12, 29.57], [-3.4, -5.63, 29.56], [-8.76, -10.62, 29.56], [-10.14, -10.56, 27.36], [-3.4, -8.18, 27.37], [-8.76, -8.07, 27.38], [-4.05, -6.91, 25.17], [-10.89, -9.35, 25.2], [-9.39, -6.9, 25.2], [-10.14, -8.12, 23.06], [-3.38, -5.61, 22.98], [-8.78, -10.63, 22.98], [-10.13, -10.51, 20.73], [-3.41, -8.11, 20.92], [-8.75, -8.14, 20.92], [-4.04, -11.77, 31.67], [-6.79, -2.11, 31.75], [-9.42, -11.7, 31.75], [-6.08, -0.82, 29.57], [-11.52, -10.49, 29.56], [-4.7, -3.32, 29.56], [-6.08, -3.25, 27.36], [-7.46, -0.87, 27.37], [-4.7, -0.76, 27.38], [-4.05, -11.77, 25.17], [-6.82, -2.04, 25.19], [-9.39, -11.76, 25.19], [-6.08, -0.83, 23.04], [-11.48, -10.49, 22.98], [-4.71, -3.33, 22.98], [-6.08, -3.21, 20.81], [-7.45, -0.77, 20.86], [-4.71, -0.8, 20.85]], "largest_force_eV_per_A": 0.037}, "notes_on_the_results": {"warnings": ["ErAs has few states at its Fermi level, which its faces, strain or doping can therefore move, and it's calculated without spin–orbit coupling."]}, "run_times": ["structure search with the learned potential PET-MAD and D3 (150 atoms): 157 s on 16 vCPUs (Intel Xeon).", "r²SCAN+rVV10 relaxation of a slab in our DFT code, 3 runs (60 to 150 atoms): 59 to 359 s each on 16 vCPUs (AMD EPYC).", "r²SCAN+rVV10 single point of a slab in our DFT code (150 atoms): 403 s on 60 vCPUs (AMD EPYC).", "r²SCAN+rVV10 single point of a slab in our DFT code, 2 runs (60 to 90 atoms): 90 to 289 s each on 16 vCPUs (AMD EPYC)."]}